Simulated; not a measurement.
{"formula": "ZrMn5Al7", "space_group": "Cm", "property": "plasma frequency and Fermi velocity", "method": {"name": "r²SCAN", "program": "The DFT code and BoltzTraP2 26.3.1", "known_error": "In our tests on 28 metals, its plasma frequencies missed the measured ones by 13% in the median and were mostly too high, most of all in the magnets Fe and FeSn, at 1.7 and 2.6 times the measured."}, "notes": ["BoltzTraP2 interpolated the bands from 3186 irreducible k-points. The sums over the Fermi surface are at 300 K, without spin–orbit coupling. The plasma frequency is Drude's, unscreened. All electrons are taken to have one mean free path λ, which isn't calculated. Correlations that make electrons heavier are left out.", "These are the figures of the magnetic order that is given, and can change much with that order.", "The remaining notes are on the crystal's structure and ground state.", "A non-collinear magnetic order, of which none was calculated, may be lower.", "r²SCAN can give a metal moments that are too large, or that the real one lacks, and can choose the wrong order.", "r²SCAN's large moments on Mn made several metals' volumes over 5% too large in our tests."], "structure": {"cell": {"a": 10.091, "b": 8.669, "c": 5.135, "beta": 120.29}, "sites": [["Zr", "2a", 0, 0, 0], ["Mn", "2a", 0.2227, 0, 0.7179], ["Mn", "4b", 0.242, 0.2475, 0.5007], ["Mn", "4b", 0.2453, 0.254, 0.0032], ["Al", "2a", 0.33, 0, 0.3072], ["Al", "2a", 0.6508, 0, 0.6579], ["Al", "2a", 0.7694, 0, 0.277], ["Al", "4b", 0.4921, 0.158, 0.0032], ["Al", "4b", 0.4951, 0.2915, 0.5096]], "relaxed_in": "r²SCAN", "starting_structure": "a calculated one from the Alexandria database"}, "values": {"plasma_frequency_eV": 1.45, "rms_fermi_velocity_1e5_m_per_s": 1.47, "resistivity_times_mean_free_path_1e-16_ohm_m2": 37.0, "lowest_plasma_frequency_eV": 1.31, "highest_plasma_frequency_eV": 1.57, "resistivity_times_mean_free_path_along_best_axis_1e-16_ohm_m2": 33.4, "resistivity_times_mean_free_path_along_worst_axis_1e-16_ohm_m2": 43.9}, "ground_state": {"method": "r²SCAN", "program": "dft", "energy_above_hull_meV_per_atom": 87, "magnetic_order": "antiferromagnetic"}, "notes_on_the_results": {"notes": ["The plasma frequency is 1.57 eV normal to the bc plane, 1.48 along b and 1.31 along c, with a root mean square of 1.45. On their own k-mesh, these sums have 0.56 states per eV and atom at the Fermi level.", "The resistivity times λ is 33.4 × 10⁻¹⁶ Ω m² at 8° from the normal to the bc plane, 35.3 along b and 43.9 at 8° from c, with a harmonic mean of 37.0.", "The remaining notes are on the crystal's structure and ground state.", "The crystal's relaxation began in space group Imm2 with 13 atoms in the primitive cell, and didn't keep that symmetry."]}, "run_times": {"this_property": ["r²SCAN single point with band energies, 19 runs (26 atoms, 288 k-points, spin-polarised): from 83 s (bands at 57 k-points) to 4.3 min (bands at 320 k-points) on 16 vCPUs (AMD EPYC), summing to 63 min.", "BoltzTraP2, band interpolation and Boltzmann transport, 4 runs (26 atoms, 20 bands): from 4 s (57 irreducible k-points) to 11 s (1,150 irreducible k-points) on 4 vCPUs (Intel Xeon), summing to 25 s.", "BoltzTraP2, band interpolation and Boltzmann transport (26 atoms, 20 bands, 3,186 irreducible k-points): 35 s on 32 vCPUs (AMD EPYC).", "Together these used 17 vCPU-hours."]}}